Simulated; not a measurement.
{"material": "amorphous SiO₂/largely crystalline HfO₂ with an oxide layer of 50% Be and 50% C, at 3.6×10¹⁴ cations/cm²", "family": "thinner and thicker dipole layers between amorphous silica and largely crystalline hafnia", "design": {"dopant": "Be", "codopant": "C", "share": 50, "cations": 4}, "added_cations_1e14_per_cm2": {"Be": 1.81, "C": 1.81}, "method": "Learned potentials made this structure. NEP89 quenched the two films, and PET-MAD relaxed them, and then, with every mass set to 25 u, melted the middle of the stack at 5000 K, held it at 3200 K for 4.5 ps, cooled it to 1400 K in 9 ps and then to 100 K, and relaxed it. r²SCAN at 500 eV (PAW, Γ point, dipole correction) then relaxed it for up to 12 steps, towards 0.12 eV/Å. Atoms tagged 0 stayed where the potentials put them, and those tagged 2 moved as one body. The undoped stacks' and crystalline oxides' values were calculated beforehand in the DFT code, with the same PAW files. A threshold shift is the vacuum step of a blank, which is the same stack with a layer of HfO₂, less this stack's. In trials with C alone, at eight cations a cell, no chain of bonds joined the silica to the hafnia in 12 of 16 cells. The shift of such a cell is that of two separate faces with the oxide between them, and not of a bonded gate stack. About half of the carbon was free CO₂. The blank's layer has as many cations as this one. What HSE06 adds to the blank is taken from a blank with eight. No cell was tested for whether bonds still join the silica to the hafnia.", "check_against_measurements": "At this dose the method failed its check. With La, Al and Y, mean shifts from the blank were 0.165 V off, where predicting no shift gives 0.166, though the three came out in the measured order. From the stack with no layer, which wasn't the check's zero, they were 0.05 V off. The measured values were interpolated or scaled from other doses, and the other elements and quantities are unchecked at this one. No measured shift was compared for Be. No measured shift was compared for C.", "limits": "There is no silicon channel, gate metal or fixed charge, and the layer was put at the interface by hand. The potentials have no explicit long-range electrostatics. PET-MAD's energies favour large dipoles more than r²SCAN's do, so it probably exaggerates differences between layers. The slab's free faces can set its gap. The melt's height is fixed by an assumed volume for each oxide, which the added thickness mostly repeats.", "note": "This is one small glass. Its step scatters from glass to glass by 0.6 to 1.2 V, depending on the layer, so only the mean of many is a prediction. A state's shares are as the DFT code divides it among the atoms, and another division would give other shares.", "zero_of_the_shifts": "The blank only adds HfO₂ to HfO₂, which should shift nothing, yet its vacuum step lies 0.21 ± 0.05 V from that of the stack with no layer, for an unknown cause. So the zero of these shifts is unsure by about that much, and those from the blank were mostly more negative than the measured ones. This layer's mean shift is negative from the blank and positive from the stack with no layer, so the calculation doesn't show which way it moves a threshold.", "threshold_shift_of_all_cells_V": {"mean": -0.078, "standard_error": 0.097, "cells": 120, "mean_from_the_stack_with_no_layer": 0.145}, "r2SCAN": {"vacuum_step_hafnia_less_silica_eV": -1.767, "slab_gap_eV": 3.528, "highest_filled_state_shares": {"Si": 0.0, "O": 0.94, "Hf": 0.05, "Be": 0.01, "C": 0.0}, "lowest_empty_state_shares": {"Si": 0.0, "O": 0.38, "Hf": 0.62, "Be": 0.0, "C": 0.0}, "threshold_shift_V": 0.365, "largest_force_left_eV_per_angstrom": 0.093, "dopants": {"Be": {"effective_coordination_number": 2.93, "oxygen_bond_angstrom": 1.552, "share_of_its_oxygens_on_Si": 0.5, "share_of_its_oxygens_on_Hf": 0.67}, "C": {"effective_coordination_number": 2.81, "oxygen_bond_angstrom": 1.275, "share_of_its_oxygens_on_Si": 0.33, "share_of_its_oxygens_on_Hf": 0.5}}, "Si_O_Si_bridges": 42, "oxygens_on_one_Si": 12, "O_O_bonds": 0}, "structure_from_the_learned_potentials": {"cell_angstrom": [10.5, 10.5, 28.0], "elements": "Si O O Si Si Si Si O O Si Si O Si O O O O O O Si O O Si O O O O Si O Si O Si O O O O O O Si O O O Si O Si O Si Si O Si O Si Si O O Si O O O O O O O Si O Si O O O O O O O O O Hf Hf Hf O O O Hf O Hf O Hf O Hf Hf Hf O O O Hf O O Hf Hf O O Hf Hf O O O Hf O O Hf O O Hf O O O O O Hf Hf O O Hf O O Hf O O Hf Hf O O O O O O O O O O O Hf O O O Be O O C O C O O O Be", "tags": "0001100000110101011101100110010111110111010011111000110111100100101010101212122222122221221121121121212111221112112121221122122221112112112111221111111111", "positions_angstrom": [[0.76, 0.581, 6.076], [4.452, 4.374, 8.242], [8.65, 3.185, 6.965], [6.338, 3.042, 14.141], [9.583, 4.364, 10.751], [4.683, 7.5, 6.776], [5.706, 1.906, 6.169], [0.191, 9.733, 6.783], [2.17, 0.05, 5.424], [8.631, 1.666, 6.376], [7.287, 6.214, 10.968], [3.744, 7.846, 10.936], [9.533, 9.768, 7.925], [7.763, 2.654, 13.424], [4.379, 6.017, 6.163], [0.566, 4.297, 11.419], [1.183, 1.844, 7.001], [1.842, 0.01, 10.789], [8.786, 5.679, 11.253], [6.308, 8.32, 13.128], [5.341, 3.475, 5.904], [5.582, 10.233, 9.737], [4.905, 4.41, 11.867], [3.704, 10.429, 7.679], [3.813, 7.754, 8.131], [4.22, 0.444, 11.938], [10.312, 1.828, 16.229], [9.352, 4.511, 7.569], [2.787, 3.875, 6.265], [1.366, 3.451, 12.557], [4.206, 8.718, 5.785], [8.02, 1.966, 11.945], [10.167, 9.972, 9.384], [9.961, 7.9, 14.011], [6.049, 1.835, 15.159], [6.482, 9.694, 12.314], [7.197, 1.58, 5.626], [6.628, 1.52, 11.272], [3.232, 4.38, 9.322], [4.71, 8.173, 13.531], [8.646, 0.603, 7.618], [3.871, 3.942, 10.742], [1.56, 3.396, 7.213], [2.054, 3.38, 8.758], [3.028, 7.457, 9.544], [3.088, 7.965, 16.689], [0.824, 9.35, 10.312], [2.98, 1.094, 11.083], [1.615, 8.256, 9.428], [7.62, 7.162, 7.924], [9.89, 1.242, 5.383], [4.726, 0.668, 8.709], [5.706, 0.19, 11.314], [2.276, 2.286, 11.91], [8.622, 8.436, 7.921], [0.64, 8.667, 13.162], [7.176, 6.836, 9.474], [3.733, 1.51, 9.698], [5.23, 3.252, 12.947], [9.582, 4.357, 9.165], [0.354, 4.46, 6.934], [0.138, 8.705, 11.616], [4.675, 0.869, 5.449], [4.265, 4.461, 6.618], [6.939, 7.203, 12.188], [3.661, 10.243, 6.053], [2.647, 5.868, 9.494], [8.454, 5.859, 7.34], [2.034, 1.692, 15.827], [5.608, 1.663, 7.786], [6.207, 5.006, 11.15], [6.298, 7.531, 7.037], [2.468, 5.464, 18.287], [6.527, 1.475, 22.615], [7.478, 5.011, 18.274], [5.089, 1.474, 21.089], [8.988, 8.721, 15.496], [10.344, 4.97, 21.085], [6.201, 10.223, 20.802], [8.972, 4.968, 22.553], [3.675, 6.73, 20.61], [10.339, 1.474, 21.086], [10.166, 1.499, 18.898], [5.086, 8.475, 21.095], [3.673, 10.227, 20.607], [7.674, 10.222, 22.187], [8.933, 3.214, 20.602], [3.987, 6.665, 18.382], [7.677, 6.722, 22.187], [7.677, 3.219, 22.185], [2.298, 4.485, 13.476], [0.576, 10.178, 13.83], [3.716, 8.479, 22.567], [7.351, 5.479, 16.285], [9.023, 4.433, 16.313], [8.927, 6.724, 20.602], [3.762, 10.429, 18.484], [6.939, 0.615, 16.45], [1.275, 8.474, 22.614], [10.176, 4.941, 18.901], [2.424, 6.724, 22.192], [9.53, 3.242, 17.832], [6.21, 3.222, 20.794], [8.311, 0.137, 14.991], [8.703, 3.063, 11.034], [3.019, 3.515, 18.435], [0.96, 3.222, 20.794], [6.532, 4.97, 22.615], [9.886, 1.164, 14.034], [4.598, 3.279, 17.285], [6.473, 4.476, 14.87], [2.426, 3.222, 22.188], [9.066, 0.809, 12.278], [1.885, 9.752, 18.073], [0.953, 6.724, 20.801], [4.945, 4.94, 19.06], [0.951, 10.225, 20.801], [9.086, 6.514, 18.585], [2.422, 10.225, 22.191], [8.968, 8.474, 22.557], [1.16, 3.228, 17.241], [4.768, 8.128, 15.652], [3.717, 1.474, 22.563], [3.682, 3.22, 20.606], [6.104, 3.226, 18.507], [6.202, 6.725, 20.804], [1.28, 4.971, 22.614], [10.338, 8.475, 21.087], [5.093, 4.971, 21.09], [0.323, 2.837, 13.584], [4.596, 8.526, 19.005], [10.091, 8.239, 18.982], [8.923, 10.225, 20.6], [4.131, 5.588, 12.757], [5.495, 6.682, 16.793], [6.528, 8.473, 22.617], [2.747, 1.583, 18.719], [8.411, 9.935, 17.366], [1.275, 1.477, 22.616], [7.63, 2.29, 17.519], [10.242, 10.104, 18.211], [5.394, 1.371, 18.962], [3.721, 4.973, 22.559], [8.967, 1.469, 22.56], [3.443, 8.011, 12.444], [2.134, 8.105, 13.219], [5.239, 9.909, 16.604], [3.269, 5.33, 13.754], [6.904, 8.238, 14.668], [1.099, 2.21, 16.379], [8.471, 7.142, 16.726], [0.253, 9.023, 16.447], [3.392, 5.878, 14.828], [1.752, 8.779, 16.887]]}, "structure_after_r2SCAN": {"cell_angstrom": [10.5, 10.5, 28.0], "elements": "Si O O Si Si Si Si O O Si Si O Si O O O O O O Si O O Si O O O O Si O Si O Si O O O O O O Si O O O Si O Si O Si Si O Si O Si Si O O Si O O O O O O O Si O Si O O O O O O O O O Hf Hf Hf O O O Hf O Hf O Hf O Hf Hf Hf O O O Hf O O Hf Hf O O Hf Hf O O O Hf O O Hf O O Hf O O O O O Hf Hf O O Hf O O Hf O O Hf Hf O O O O O O O O O O O Hf O O O Be O O C O C O O O Be", "tags": "0001100000110101011101100110010111110111010011111000110111100100101010101212122222122221221121121121212111221112112121221122122221112112112111221111111111", "positions_angstrom": [[0.76, 0.581, 6.076], [4.452, 4.374, 8.242], [8.65, 3.185, 6.965], [6.271, 2.707, 13.992], [9.583, 4.261, 10.748], [4.683, 7.5, 6.776], [5.706, 1.906, 6.169], [0.191, 9.733, 6.783], [2.17, 0.05, 5.424], [8.631, 1.666, 6.376], [7.271, 6.079, 10.932], [3.702, 7.785, 10.89], [9.533, 9.768, 7.925], [7.755, 2.414, 13.348], [4.379, 6.017, 6.163], [0.55, 4.168, 11.453], [1.183, 1.844, 7.001], [1.847, -0.066, 10.812], [8.755, 5.545, 11.289], [6.216, 8.164, 13.064], [5.341, 3.475, 5.904], [5.551, 10.139, 9.67], [4.922, 4.238, 11.791], [3.704, 10.429, 7.679], [3.813, 7.754, 8.131], [4.247, 0.312, 11.91], [10.181, 1.442, 16.16], [9.352, 4.511, 7.569], [2.787, 3.875, 6.265], [1.356, 3.307, 12.578], [4.206, 8.718, 5.785], [8.07, 1.79, 11.847], [10.167, 9.998, 9.378], [9.867, 7.653, 13.845], [5.956, 1.436, 14.922], [6.462, 9.519, 12.244], [7.197, 1.58, 5.626], [6.685, 1.333, 11.175], [3.212, 4.388, 9.296], [4.616, 8.029, 13.429], [8.646, 0.603, 7.618], [3.799, 3.926, 10.716], [1.56, 3.396, 7.213], [2.054, 3.38, 8.758], [2.987, 7.436, 9.494], [2.962, 7.654, 16.642], [0.815, 9.315, 10.272], [3.004, 1.002, 11.096], [1.594, 8.255, 9.345], [7.62, 7.162, 7.924], [9.89, 1.242, 5.383], [4.726, 0.668, 8.709], [5.715, 0.043, 11.251], [2.33, 2.194, 11.941], [8.622, 8.436, 7.921], [0.579, 8.436, 13.067], [7.196, 6.781, 9.472], [3.746, 1.48, 9.725], [5.228, 2.986, 12.759], [9.582, 4.357, 9.165], [0.354, 4.46, 6.934], [0.12, 8.573, 11.516], [4.675, 0.869, 5.449], [4.265, 4.461, 6.618], [6.853, 7.018, 12.168], [3.661, 10.243, 6.053], [2.587, 5.858, 9.437], [8.454, 5.859, 7.34], [1.905, 1.37, 15.751], [5.608, 1.663, 7.786], [6.207, 4.847, 11.055], [6.298, 7.531, 7.037], [2.357, 5.084, 18.134], [6.352, 1.084, 22.485], [7.377, 4.565, 18.135], [4.913, 1.083, 20.959], [8.875, 8.379, 15.364], [10.169, 4.579, 20.955], [6.026, 9.832, 20.672], [8.796, 4.577, 22.423], [3.5, 6.339, 20.48], [10.164, 1.083, 20.956], [9.984, 1.127, 18.782], [4.911, 8.084, 20.965], [3.498, 9.836, 20.477], [7.499, 9.832, 22.057], [8.758, 2.823, 20.472], [3.872, 6.277, 18.251], [7.502, 6.331, 22.058], [7.502, 2.828, 22.055], [2.308, 4.374, 13.472], [0.56, 9.928, 13.77], [3.54, 8.088, 22.437], [7.241, 5.087, 16.175], [8.882, 3.994, 16.143], [8.752, 6.333, 20.473], [3.638, 10.023, 18.325], [6.809, 0.222, 16.25], [1.1, 8.084, 22.484], [10.024, 4.58, 18.774], [2.249, 6.333, 22.062], [9.336, 2.875, 17.721], [6.035, 2.831, 20.664], [8.289, -0.174, 14.846], [8.725, 2.934, 10.976], [2.866, 3.116, 18.292], [0.785, 2.831, 20.664], [6.357, 4.579, 22.485], [9.874, 0.912, 13.963], [4.466, 2.869, 17.156], [6.302, 4.104, 14.794], [2.251, 2.831, 22.058], [9.132, 0.643, 12.16], [1.712, 9.398, 17.992], [0.778, 6.333, 20.671], [4.824, 4.548, 18.925], [0.776, 9.834, 20.671], [8.959, 6.16, 18.458], [2.247, 9.834, 22.061], [8.792, 8.083, 22.428], [0.991, 2.876, 17.166], [4.599, 7.749, 15.528], [3.542, 1.084, 22.434], [3.507, 2.83, 20.476], [5.955, 2.808, 18.382], [6.027, 6.334, 20.674], [1.105, 4.58, 22.484], [10.163, 8.084, 20.957], [4.918, 4.58, 20.961], [0.337, 2.622, 13.588], [4.477, 8.139, 18.891], [9.943, 7.864, 18.855], [8.748, 9.834, 20.47], [4.223, 5.378, 12.792], [5.39, 6.334, 16.677], [6.352, 8.082, 22.488], [2.635, 1.193, 18.568], [8.265, 9.545, 17.203], [1.099, 1.086, 22.486], [7.455, 1.87, 17.359], [10.089, 9.74, 18.087], [5.234, 0.979, 18.863], [3.545, 4.582, 22.43], [8.792, 1.078, 22.43], [3.366, 7.887, 12.374], [2.058, 7.836, 13.143], [5.066, 9.572, 16.5], [3.292, 5.195, 13.716], [6.776, 8.045, 14.616], [0.958, 1.861, 16.309], [8.381, 6.737, 16.568], [0.132, 8.653, 16.333], [3.376, 5.824, 14.766], [1.606, 8.422, 16.814]]}, "run_times": ["melt and quench of 2 cells with the learned potential PET-MAD, 64 runs (154 atoms): 2,190 to 4,213 s each on 4 vCPUs (AMD EPYC, Intel Xeon).", "r²SCAN relaxation, 121 runs (154 atoms): 111 to 4,008 s each on 16 vCPUs (AMD EPYC, Intel Xeon).", "HSE06 single point, 4 runs (154 atoms): 328 to 388 s each on 16 vCPUs (AMD EPYC)."]}